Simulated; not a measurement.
{"formula": "Tl2PbNiO6", "space_group": "C2", "property": "magnetic ground state among collinear orders", "method": {"name": "r²SCAN+U (U = 2.4 eV on Ni)", "program": "dft", "known_error": "On oxides and halides with a U in our tests, it told rightly whether a magnet has a net moment or is an antiferromagnet in 158 of 184, missed measured ordered moments by 0.3 μB on average, and gave an order to 10 of 11 that really have none. Its competing phases and elements may have used any of our builds. Put on one zero, their energies agreed within 0.13 meV per atom in nine of ten, but about one magnetic run in fifty ended in another state."}, "notes": ["The moments are spins alone, and a site's is that within a sphere whose radius is about 0.4 of its atom's shortest bond.", "The values with spin–orbit coupling rest on a further run, with no atom moved and the spins started along c. All the others leave it out."], "caution": "Some of these results are doubtful; see the notes after them.", "structure": {"cell": {"a": 9.855, "b": 5.673, "c": 5.434, "beta": 121.95}, "sites": [["Tl", "4c", 0.2494, 0, 0.7178], ["Pb", "2a", 0, 0.9768, 0], ["Ni", "2b", 0, 0.4764, 0.5], ["O", "4c", 0.0819, 0.2366, 0.3355], ["O", "4c", 0.0827, 0.7242, 0.3495], ["O", "4c", 0.2515, 0.9345, 0.1028]], "relaxed_in": "r²SCAN+U (U = 2.4 eV on Ni)", "starting_structure": "a calculated one from the Alexandria database"}, "values": {"magnetic_order": "antiferromagnetic", "kind_of_order_is_decided_in_this_method": true, "net_moment_μB_per_formula_unit": 0.0, "site_moments_μB": {"Ni": [1.67, -1.67]}, "with_spin_orbit": {"sizes_of_spin_moments_μB": {"Ni": 1.66}}, "without_it_on_the_same_k_points": {"sizes_of_spin_moments_μB": {"Ni": 1.66}}, "list_of_orders": [{"order": "the ground state's order (spins opposed in all of the Ni–Ni pairs at 5.43 Å, 2/3 at 5.68 Å and half at 5.79 Å)", "energy_meV_per_magnetic_atom": -8.4}, {"order": "spins opposed in none of the Ni–Ni pairs at 5.43 Å, 2/3 at 5.68 Å and half at 5.79 Å", "energy_meV_per_magnetic_atom": -6.4}, {"order": "spins opposed in none of the Ni–Ni pairs at 5.43 Å, 2/3 at 5.68 Å and all at 5.79 Å", "energy_meV_per_magnetic_atom": -2.2}, {"order": "spins opposed in all of the Ni–Ni pairs at 5.43 Å, 2/3 at 5.68 Å and none at 5.79 Å", "energy_meV_per_magnetic_atom": -1.3}, {"order": "parallel spins", "energy_meV_per_magnetic_atom": 0}]}, "ground_state": {"method": "r²SCAN+U", "program": "dft", "energy_above_hull_meV_per_atom": 60}, "notes_on_the_results": {"notes": ["By their coarse meshes of k-points, the list's energies can be several meV off.", "Spins are opposed in all of the Ni–Ni pairs at 5.43 Å and in 2/3 at 5.68 Å. The spins form alternating (1 1 −1) layers, 3.9 Å apart.", "This is the lowest state found from seven collinear starts. The list's distances and energies, per Ni, are from rougher runs with fewer k-points, on the structure relaxed from parallel spins. With the full k-points, and relaxed only where that promised a gain, this state lies 6.0 meV per Ni below parallel spins. Relaxing this order promised next to no gain, so its structure is the one to which the parallel start relaxed. The list leaves out further states, from +2.3 up.", "The electrons with a U may settle in several states, and this is the lowest that a search found in this cell.", "The crystal comes out as a metal with its U, which suits insulators: a U favours moments, and an order of charges or orbitals that would open a gap can be missed."]}}